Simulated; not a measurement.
{"formula": "TiTa2Pt", "space_group": "Ama2", "property": "relaxed structure and formation energy", "method": {"name": "r²SCAN", "program": "our DFT code", "known_error": "On alloys and other crystals with few anions or none in our tests, it missed measured formation enthalpies by 0.05 eV per atom and volumes by 1.5% on average. Its competing phases and elements may have used any of our builds. Put on one zero, their energies agreed within 0.13 meV per atom in nine of ten, but about one magnetic run in fifty ended in another state."}, "notes": ["A learned potential took the relaxation's first steps, and DFT finished it. No distortion of lower symmetry was looked for, except any that an order of spins or orbitals brings, so the crystal may be unstable against one.", "The values with spin–orbit coupling rest on a further run, with no atom moved. All the others leave it out. In our tests on six compounds, our DFT code and VASP differed by 0.01 eV per atom on average in the coupling's effect on the formation energy.", "The hull is built from a list of measured and predicted phases of these elements, in the same method. Most of those were relaxed by a learned potential and then loosely by DFT, which in a few left the potential's cell as it was.", "In our tests the cohesive energies of 22 transition metals missed by 0.4 eV per atom on average, and a compound carries its elements' errors in proportion.", "The states at the Fermi level are averaged over about 0.1 eV.", "A label such as Ta1 counts that element's sites, in the structure's order.", "The formation energy is relative to ω-Ti (lower in r²SCAN than its usual form), bcc Ta and fcc Pt.", "Our list of phases has no other structure of this formula, so none was compared."], "structure": {"cell": {"a": 5.149, "b": 7.212, "c": 7.199}, "sites": [["Ti", "4b", 0.25, 0.1242, 0], ["Ta", "4a", 0, 0, 0.3729], ["Ta", "4b", 0.25, 0.3742, 0.2494], ["Pt", "4b", 0.25, 0.252, 0.6249]], "relaxed_in": "r²SCAN", "before_relaxation": {"source": "a calculated one from the Open Quantum Materials Database", "space_group": "Ama2", "cell": {"a": 5.167, "b": 7.228, "c": 7.216}, "sites": [["Ti", "4b", 0.25, 0.1244, 0], ["Ta", "4a", 0, 0, 0.373], ["Ta", "4b", 0.25, 0.3745, 0.2497], ["Pt", "4b", 0.25, 0.2527, 0.6246]]}}, "values": {"formation_energy_eV_per_atom": -0.583, "energy_above_hull_meV_per_atom": 0, "cohesive_energy_eV_per_atom": 7.15, "band_gap_eV": 0.0, "states_at_fermi_level_per_eV_per_atom": 0.46, "unenhanced_sommerfeld_coefficient_mJ_per_K2_per_mol_of_atoms": 1.07, "density_g_per_cm3": 15.03, "volume_Å3_per_atom": 16.71, "magnetic_order": "none", "formation_energy_with_spin_orbit_eV_per_atom": -0.597, "band_gap_with_spin_orbit_eV": 0.0, "states_at_fermi_level_with_spin_orbit_per_eV_per_atom": 0.46, "dimensions_of_bonding": 3, "is_polar": true, "nearest_neighbours_Å": {"Ti–Ta": 2.54, "Ta–Ta": 2.57, "Ti–Pt": 2.83}, "neighbours": {"Ti": "8 Ta (2 at 2.54 to 2.55 and 6 at 3.11 to 3.14 Å), 4 Pt (1 at 2.83, 1 at 2.85 and 2 at 2.87 Å) and 2 Ti at 3.14 Å", "Ta1": "6 Ta (2 at 2.57, 2 at 3.12 and 2 at 3.14 Å), 4 Pt (2 at 2.84 and 2 at 2.87 Å) and 4 Ti (2 at 3.11 and 2 at 3.14 Å)", "Ta2": "4 Ti (1 at 2.54, 1 at 2.55 and 2 at 3.14 Å), 4 Pt (1 at 2.84 and 3 at 2.87 Å) and 6 Ta (2 at 3.12, 2 at 3.14 and 2 at 3.15 Å)", "Pt": "4 Ti (1 at 2.83, 1 at 2.85 and 2 at 2.87 Å) and 8 Ta (3 at 2.84 and 5 at 2.87 Å) [icosahedron]"}, "lowest_mixture_of_other_formulas": [{"formula": "Ti3Ta3Pt2", "space_group": "R32", "share_of_atoms": 0.5, "formation_energy_eV_per_atom": -0.622, "structure_is_from": "OQMD"}, {"formula": "TiTa5Pt2", "space_group": "P-4m2", "share_of_atoms": 0.5, "formation_energy_eV_per_atom": -0.527, "structure_is_from": "OQMD"}], "energy_above_that_mixture_meV_per_atom": -8}, "notes_on_the_results": {"notes": ["The relaxed crystal is itself among the listed phases, one from OQMD.", "No lower state came from starting with parallel spins."]}, "run_times": {"relaxation_and_ground_state": ["The learned potential PET-MAD, first guess at the structure, which DFT may not use (8 atoms): 10 s on 4 vCPUs (AMD EPYC).", "Our DFT code, r²SCAN single point, 5 runs (8 atoms): from 13 s (250 k-points, light settings) to 32 s (640 k-points) on 4 vCPUs (AMD EPYC), summing to 1.8 min.", "Our DFT code, r²SCAN relaxation (8 atoms, 288 k-points, 6 steps): 13 s on 16 vCPUs (AMD EPYC).", "Our DFT code, r²SCAN single point with band energies (8 atoms, 320 k-points, bands at 272 k-points): 11 s on 16 vCPUs (AMD EPYC).", "Our DFT code, r²SCAN single point with density of states (8 atoms, 128 k-points, 1,024-point k-mesh for the density of states): 35 s on 4 vCPUs (AMD EPYC).", "Our DFT code, r²SCAN+SOC single point with density of states (8 atoms, 128 k-points, 1,024-point k-mesh for the density of states): 30 s on 16 vCPUs (AMD EPYC).", "Together these used 25 vCPU-minutes."]}}